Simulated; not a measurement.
{"formula": "Pb3SnTe4", "space_group": "Pmn2_1", "property": "electric field gradients and quadrupole couplings", "method": {"name": "r²SCAN+rVV10", "program": "dft", "known_error": "In our tests on 74 crystals, 83 quadrupole couplings of various elements lay typically 10% from the measured ones, and within 25% four times in five, though small ones can be far off."}, "notes": ["The gradients are for atoms at rest. Vzz is the tensor's principal value of largest size. A site's number counts its element's sites in the structure's order.", "Spin–orbit coupling is left out, which can move the gradients at and beside Pb, Sn and Te. In our tests it moved some heavy elements' by next to nothing, and Bi's in Bi₂Se₃ by over half.", "We haven't compared a gradient at Pb1 and Pb2 with measurement, so the known error doesn't cover it.", "The remaining notes are on the crystal's structure and ground state.", "The ground state's two gaps alone don't show whether spin–orbit coupling has inverted the bands.", "Without spin–orbit coupling, the gap in r²SCAN+rVV10 of a compound of Pb, Bi or Po can be far wider than the real one, as it is in PbTe and Bi₂Te₃.", "With spin–orbit coupling a gap in r²SCAN+rVV10 is usually too narrow, unless the bands are inverted, so it needn't be nearer the real one than the gap without."], "caution": "The crystal's structure or ground state is in some doubt; see the notes after the results.", "values": {"sites": {"Pb1": {"Vzz_1e21_V_per_m2": 5.33, "asymmetry": 0.02, "Vzz_axis": "towards a neighbouring Te"}, "Pb2": {"Vzz_1e21_V_per_m2": -12.4, "asymmetry": 0.47, "Vzz_axis": "towards a neighbouring Te"}, "Sn": {"Vzz_1e21_V_per_m2": -4.18, "asymmetry": 0.24}, "Te1": {"Vzz_1e21_V_per_m2": 8.34, "asymmetry": 0.2}, "Te2": {"Vzz_1e21_V_per_m2": -10.9, "asymmetry": 0.31}, "Te3": {"Vzz_1e21_V_per_m2": 9.72, "asymmetry": 0.17}}}, "structure": {"cell": {"a": 8.939, "b": 10.896, "c": 6.515}, "sites": [["Pb", "2a", 0, 0.1804, 0], ["Pb", "4b", 0.2262, 0.6602, 0.0023], ["Sn", "2a", 0, 0.8448, 0.514], ["Te", "2a", 0, 0.1789, 0.4941], ["Te", "2a", 0, 0.8781, 0.9784], ["Te", "4b", 0.2256, 0.6465, 0.493]], "relaxed_in": "r²SCAN+rVV10", "starting_structure": "a calculated one from the Alexandria database"}, "ground_state": {"method": "r²SCAN+rVV10", "program": "dft", "energy_above_hull_meV_per_atom": 155, "magnetic_order": "none"}, "notes_on_the_results": {"notes": ["By Löwdin's projections, Pb1's p orbital along the axis of Vzz holds 0.59 electrons, and the two across it 0.60 each on average; Pb2's p orbital along the axis of Vzz holds 0.63 electrons, and the two across it 0.60 each on average. These counts move charge from anions to cations, so they compare only between sites with like neighbours, and to about 0.03 electron. In our tests an imbalance of under 0.2 electron followed the gradient poorly.", "The remaining notes are on the crystal's structure and ground state.", "Another structure of this formula, one from the Materials Project in space group P4/mmm, lies 151 meV per atom below the crystal."]}, "run_times": {"this_property": ["r²SCAN+rVV10 single point with electric field gradients (16 atoms, 72 k-points): 23 s on 16 vCPUs (AMD EPYC).", "r²SCAN+rVV10 single point (16 atoms, 72 k-points): 33 s on 16 vCPUs (AMD EPYC).", "Together these used 15 vCPU-minutes."]}}